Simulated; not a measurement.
{"material": "amorphous SiO₂/largely crystalline HfO₂ with an oxide layer of 75% Ga and 25% Mo", "family": "dipole layers between amorphous silica and largely crystalline hafnia", "design": {"dopant": "Mo", "codopant": "Ga", "share": 75}, "added_cations_1e14_per_cm2": {"Ga": 5.44, "Mo": 1.81}, "method": "Learned potentials made this structure. NEP89 quenched the two films, and PET-MAD relaxed them, and then, with every mass set to 25 u, melted the middle of the stack at 5000 K, held it at 3200 K for 4.5 ps, cooled it to 1400 K in 9 ps and then to 100 K, and relaxed it. r²SCAN at 500 eV (PAW, Γ point, dipole correction) then relaxed it for up to 12 steps, towards 0.12 eV/Å. Atoms tagged 0 stayed where the potentials put them, and those tagged 2 moved as one body. The undoped stacks' and crystalline oxides' values were calculated beforehand in the DFT code, with the same PAW files. A threshold shift is the vacuum step of a blank, which is the same stack with a layer of HfO₂, less this stack's.", "check_against_measurements": "This method missed its check: for six elements, differences between mean shifts were 0.32 V off, where 0.25 was allowed and predicting no change gives 0.44. That supports a large change's direction, and not its size. The other quantities are unchecked. No measured shift was compared for Ga. No measured shift was compared for Mo.", "limits": "There is no silicon channel, gate metal or fixed charge, and the layer was put at the interface by hand. The potentials have no explicit long-range electrostatics. PET-MAD's energies favour large dipoles more than r²SCAN's do, so it probably exaggerates differences between layers. The slab's free faces can set its gap. The melt's height is fixed by an assumed volume for each oxide, which the added thickness mostly repeats.", "note": "This is one small glass. Its step scatters from glass to glass by 0.6 to 1.2 V, depending on the layer, so only the mean of many is a prediction. A state's shares are as the DFT code divides it among the atoms, and another division would give other shares.", "zero_of_the_shifts": "The blank only adds HfO₂ to HfO₂, which should shift nothing, yet its vacuum step lies 0.26 ± 0.05 V from that of the stack with no layer, for an unknown cause. So the zero of these shifts is unsure by about that much, and those from the blank were mostly more negative than the measured ones.", "threshold_shift_of_all_cells_V": {"mean": 0.204, "standard_error": 0.068, "cells": 126, "mean_from_the_stack_with_no_layer": 0.467}, "r2SCAN": {"vacuum_step_hafnia_less_silica_eV": -2.228, "slab_gap_eV": 2.383, "highest_filled_state_shares": {"O": 0.96, "Si": 0.03, "Hf": 0.01, "Ga": 0.0, "Mo": 0.0}, "lowest_empty_state_shares": {"O": 0.38, "Si": 0.0, "Hf": 0.06, "Ga": 0.01, "Mo": 0.55}, "threshold_shift_V": 0.451, "largest_force_left_eV_per_angstrom": 0.169, "dopants": {"Ga": {"effective_coordination_number": 4.57, "oxygen_bond_angstrom": 1.919, "share_of_its_oxygens_on_Si": 0.29, "share_of_its_oxygens_on_Hf": 0.79}, "Mo": {"effective_coordination_number": 4.5, "oxygen_bond_angstrom": 1.83, "share_of_its_oxygens_on_Si": 0.2, "share_of_its_oxygens_on_Hf": 0.7}}, "Si_O_Si_bridges": 40, "oxygens_on_one_Si": 16, "O_O_bonds": 0}, "structure_from_the_learned_potentials": {"cell_angstrom": [10.5, 10.5, 30.0], "elements": "O O Si O Si Si Si O O O O Si O O O O O O O Si O Si O Si O Si Si O O Si O Si O O O O O Si O O Si O Si Si O O Si O O O O Si Si O O O Si O Si O O O O O O O O Si O Si Si O O O O O Hf O O Hf Hf Hf O O Hf O O O O O Hf O O Hf Hf Hf Hf O O O O O Hf O Hf O O O Hf O O O O O O O Hf Hf Hf Hf Hf O Hf Hf O O O O O O Hf O O Hf O O O Hf O O Hf O O O O Ga O O O O O O O Ga Ga Ga Ga O Mo O Ga Mo O O O O O", "tags": "10101110010010010110101010010010010000111011101000000100111001110110001011212111111121122221121212111121122121122222111111212111111121111221111111111111111111111111111", "positions_angstrom": [[3.402, 1.493, 10.344], [4.858, 1.587, 7.903], [5.033, 6.932, 9.725], [4.294, 5.002, 6.981], [0.18, 5.913, 14.106], [6.931, 1.292, 11.976], [3.005, 2.413, 11.646], [9.667, 4.363, 6.386], [8.791, 8.791, 8.529], [8.23, 0.691, 12.641], [9.619, 6.216, 8.049], [8.195, 3.984, 7.006], [4.211, 6.044, 10.784], [8.882, 0.385, 5.434], [7.023, 5.058, 6.65], [9.619, 3.419, 10.906], [2.601, 3.229, 6.17], [6.382, 5.438, 12.299], [4.956, 4.496, 14.314], [2.325, 1.642, 6.27], [4.235, 3.495, 11.807], [7.65, 1.052, 6.28], [1.674, 3.318, 11.476], [9.894, 7.629, 8.785], [5.5, 8.318, 12.897], [5.708, 5.776, 7.238], [1.197, 8.036, 6.51], [10.062, 7.067, 13.145], [0.794, 8.129, 8.107], [0.125, 5.529, 6.955], [6.19, 10.42, 11.433], [8.999, 10.402, 8.535], [2.305, 1.253, 7.874], [9.883, 6.173, 15.611], [0.942, 1.291, 5.528], [7.701, 0.554, 7.832], [5.988, 5.991, 8.826], [3.509, 1.893, 8.78], [7.969, 8.303, 11.946], [5.91, 8.098, 10.358], [2.668, 0.588, 14.264], [0.524, 9.231, 5.657], [6.465, 8.837, 11.68], [4.851, 8.819, 14.266], [1.193, 0.056, 14.474], [8.339, 3.732, 8.603], [0.43, 9.738, 17.572], [3.242, 3.494, 8.79], [4.696, 9.592, 7.346], [5.389, 7.23, 6.576], [7.774, 2.646, 6.227], [4.857, 0.524, 6.645], [4.173, 8.086, 7.254], [3.634, 6.247, 13.32], [3.883, 7.493, 8.748], [3.593, 0.827, 5.661], [8.58, 2.635, 9.915], [8.731, 9.533, 15.27], [9.596, 8.086, 11.913], [1.544, 5.079, 7.615], [6.196, 0.616, 5.747], [0.053, 4.576, 13.22], [7.191, 2.353, 10.737], [9.991, 7.491, 10.418], [0.556, 6.672, 5.889], [9.165, 1.066, 9.712], [2.95, 1.518, 12.969], [10.387, 0.167, 6.014], [2.803, 8.039, 6.393], [2.924, 4.26, 7.385], [0.178, 3.321, 12.152], [10.269, 0.291, 7.625], [5.038, 2.721, 21.276], [8.501, 0.924, 21.756], [6.089, 4.486, 22.742], [6.078, 2.018, 13.144], [1.814, 6.233, 23.719], [5.068, 6.234, 21.09], [0.376, 3.395, 16.161], [6.094, 7.962, 16.753], [3.602, 5.72, 15.332], [5.469, 9.951, 19.091], [2.416, 2.511, 18.106], [7.274, 10.089, 20.057], [9.499, 0.984, 23.497], [5.333, 3.369, 18.335], [10.031, 2.814, 18.839], [6.087, 0.986, 22.749], [8.285, 2.734, 23.843], [3.144, 7.984, 23.68], [6.977, 6.239, 22.124], [7.868, 6.205, 20.144], [0.227, 8.352, 16.713], [1.814, 9.73, 23.722], [3.999, 7.897, 21.838], [6.978, 2.735, 22.124], [1.564, 2.713, 19.896], [8.283, 6.228, 23.839], [0.584, 4.568, 20.426], [8.298, 4.565, 17.829], [3.281, 4.623, 19.857], [2.564, 9.522, 21.879], [9.501, 4.485, 23.484], [6.654, 9.768, 17.529], [7.344, 0.403, 15.981], [3.14, 0.982, 23.67], [0.063, 2.726, 22.78], [8.437, 8.128, 21.686], [6.978, 9.736, 22.127], [8.489, 4.495, 21.786], [2.914, 7.486, 19.925], [8.283, 9.73, 23.85], [0.062, 6.232, 22.783], [0.061, 9.73, 22.792], [6.087, 7.986, 22.751], [0.774, 4.479, 24.557], [4.063, 4.464, 21.804], [4.024, 1.063, 21.849], [9.834, 0.316, 13.706], [9.051, 4.447, 19.737], [9.062, 2.929, 16.686], [10.416, 6.336, 18.7], [9.5, 7.984, 23.492], [9.038, 7.767, 19.55], [3.142, 4.486, 23.669], [2.569, 6.193, 21.905], [2.84, 0.912, 20.25], [4.955, 9.712, 21.148], [7.296, 6.874, 15.527], [2.599, 6.25, 17.313], [3.975, 6.191, 18.793], [7.765, 2.793, 20.181], [0.774, 0.984, 24.566], [8.857, 1.136, 19.62], [5.722, 1.912, 15.973], [3.668, 3.889, 16.346], [0.336, 1.07, 20.382], [1.813, 2.731, 23.717], [0.773, 7.979, 24.564], [0.387, 7.983, 20.584], [1.35, 9.833, 20.247], [5.427, 5.93, 17.194], [6.009, 9.481, 15.196], [2.56, 2.842, 21.827], [5.054, 8.072, 18.588], [7.153, 5.33, 16.597], [2.979, 1.438, 15.648], [4.463, 7.629, 15.378], [9.82, 9.7, 18.873], [1.641, 6.004, 14.87], [10.298, 9.458, 12.288], [0.062, 2.001, 13.008], [8.094, 1.371, 17.702], [1.473, 2.017, 16.529], [6.17, 3.126, 14.532], [0.778, 6.515, 16.96], [1.298, 6.344, 20.374], [8.67, 1.632, 15.162], [4.388, 2.486, 17.25], [8.104, 7.688, 17.733], [8.927, 7.828, 15.951], [4.716, 5.18, 12.346], [1.836, 9.61, 18.357], [7.532, 3.918, 15.5], [0.241, 0.694, 16.948], [4.479, 0.819, 18.114], [3.646, 9.816, 14.079]]}, "structure_after_r2SCAN": {"cell_angstrom": [10.5, 10.5, 30.0], "elements": "O O Si O Si Si Si O O O O Si O O O O O O O Si O Si O Si O Si Si O O Si O Si O O O O O Si O O Si O Si Si O O Si O O O O Si Si O O O Si O Si O O O O O O O O Si O Si Si O O O O O Hf O O Hf Hf Hf O O Hf O O O O O Hf O O Hf Hf Hf Hf O O O O O Hf O Hf O O O Hf O O O O O O O Hf Hf Hf Hf Hf O Hf Hf O O O O O O Hf O O Hf O O O Hf O O Hf O O O O Ga O O O O O O O Ga Ga Ga Ga O Mo O Ga Mo O O O O O", "tags": "10101110010010010110101010010010010000111011101000000100111001110110001011212111111121122221121212111121122121122222111111212111111121111221111111111111111111111111111", "positions_angstrom": [[3.433, 1.428, 10.325], [4.858, 1.587, 7.903], [5.053, 6.952, 9.701], [4.294, 5.002, 6.981], [0.19, 5.809, 14.017], [6.996, 1.234, 11.906], [3.11, 2.393, 11.596], [9.667, 4.363, 6.386], [8.791, 8.791, 8.529], [8.333, 0.608, 12.463], [9.619, 6.216, 8.049], [8.195, 3.984, 7.006], [4.252, 6.095, 10.803], [8.882, 0.385, 5.434], [7.023, 5.058, 6.65], [9.704, 3.43, 10.804], [2.601, 3.229, 6.17], [6.493, 5.413, 12.119], [5.19, 4.502, 14.182], [2.325, 1.642, 6.27], [4.403, 3.414, 11.675], [7.65, 1.052, 6.28], [1.797, 3.306, 11.408], [9.894, 7.629, 8.785], [5.519, 8.208, 12.748], [5.708, 5.776, 7.238], [1.197, 8.036, 6.51], [10.041, 6.977, 13.1], [0.794, 8.129, 8.107], [0.125, 5.529, 6.955], [6.215, 10.387, 11.382], [8.999, 10.402, 8.535], [2.305, 1.253, 7.874], [9.846, 5.97, 15.475], [0.942, 1.291, 5.528], [7.701, 0.554, 7.832], [5.988, 5.991, 8.826], [3.509, 1.893, 8.78], [8.022, 8.315, 11.9], [5.994, 8.112, 10.243], [2.808, 0.533, 14.169], [0.524, 9.231, 5.657], [6.516, 8.805, 11.592], [4.812, 8.745, 14.074], [1.264, 0.29, 14.51], [8.339, 3.732, 8.603], [0.454, 9.51, 17.371], [3.242, 3.494, 8.79], [4.696, 9.592, 7.346], [5.389, 7.23, 6.576], [7.774, 2.646, 6.227], [4.857, 0.524, 6.645], [4.173, 8.086, 7.254], [3.571, 6.003, 13.22], [3.883, 7.493, 8.748], [3.593, 0.827, 5.661], [8.611, 2.64, 9.881], [8.728, 9.442, 15.11], [9.637, 8.035, 11.892], [1.544, 5.079, 7.615], [6.196, 0.616, 5.747], [0.159, 4.502, 13.106], [7.234, 2.365, 10.734], [10.028, 7.47, 10.405], [0.556, 6.672, 5.889], [9.177, 1.066, 9.705], [3.09, 1.57, 12.97], [10.387, 0.167, 6.014], [2.803, 8.039, 6.393], [2.924, 4.26, 7.385], [0.276, 3.282, 12.02], [10.269, 0.291, 7.625], [5.013, 2.492, 21.026], [8.495, 0.692, 21.514], [6.074, 4.245, 22.494], [6.185, 1.856, 13.162], [1.799, 5.991, 23.471], [5.1, 5.954, 20.784], [0.49, 3.127, 15.939], [6.124, 7.839, 16.478], [3.707, 5.593, 15.185], [5.499, 9.764, 18.854], [2.442, 2.318, 17.861], [7.264, 9.907, 19.822], [9.484, 0.743, 23.248], [4.988, 3.66, 18.186], [10.055, 2.591, 18.626], [6.072, 0.744, 22.501], [8.27, 2.492, 23.595], [3.129, 7.743, 23.432], [6.962, 5.997, 21.876], [7.933, 5.964, 19.929], [0.281, 8.196, 16.418], [1.799, 9.488, 23.474], [3.982, 7.658, 21.568], [6.963, 2.494, 21.876], [1.536, 2.502, 19.637], [8.268, 5.987, 23.591], [0.505, 4.337, 20.232], [8.365, 4.402, 17.639], [3.058, 4.499, 19.679], [2.585, 9.309, 21.649], [9.486, 4.243, 23.236], [6.688, 9.605, 17.296], [7.328, 0.325, 15.785], [3.125, 0.741, 23.422], [0.048, 2.485, 22.532], [8.453, 7.92, 21.422], [6.962, 9.495, 21.879], [8.427, 4.232, 21.57], [3.042, 7.253, 19.697], [8.268, 9.489, 23.601], [0.047, 5.99, 22.535], [0.046, 9.489, 22.544], [6.072, 7.745, 22.502], [0.759, 4.238, 24.308], [4.017, 4.224, 21.562], [4.005, 0.819, 21.592], [9.883, 0.302, 13.591], [9.025, 4.171, 19.556], [9.176, 2.778, 16.514], [10.615, 6.172, 18.417], [9.484, 7.743, 23.244], [9.155, 7.476, 19.307], [3.127, 4.245, 23.42], [2.593, 5.973, 21.687], [2.825, 0.668, 19.989], [4.961, 9.473, 20.891], [7.346, 6.821, 15.226], [2.772, 6.061, 17.142], [4.183, 5.916, 18.574], [7.755, 2.535, 19.938], [0.759, 0.743, 24.318], [8.871, 0.877, 19.378], [5.838, 2.0, 15.935], [3.622, 3.673, 15.954], [0.329, 0.825, 20.154], [1.798, 2.49, 23.469], [0.758, 7.737, 24.316], [0.479, 7.697, 20.371], [1.362, 9.586, 20.026], [5.533, 5.79, 16.854], [5.92, 9.496, 14.987], [2.537, 2.598, 21.577], [5.119, 7.861, 18.319], [7.37, 5.294, 16.34], [3.242, 1.136, 15.642], [4.47, 7.558, 15.174], [9.846, 9.418, 18.67], [1.632, 5.985, 14.849], [10.422, 9.352, 12.325], [0.131, 1.927, 12.806], [8.137, 1.206, 17.485], [1.532, 1.676, 16.238], [6.333, 3.094, 14.434], [0.927, 6.364, 16.693], [1.448, 6.037, 20.015], [8.709, 1.516, 14.982], [4.362, 2.468, 17.103], [8.177, 7.437, 17.497], [8.984, 7.708, 15.712], [4.839, 5.098, 12.241], [1.863, 9.34, 18.138], [7.767, 3.866, 15.266], [0.243, 0.51, 16.887], [4.764, 0.915, 18.095], [3.541, 9.651, 13.786]]}, "run_times": ["melt and quench of 2 cells with the learned potential PET-MAD, 64 runs (167 atoms): 2,276 to 6,122 s each on 4 vCPUs (AMD EPYC, Intel Xeon).", "r²SCAN relaxation, 128 runs (167 atoms): 87 to 890 s each on 16 vCPUs (AMD EPYC, Intel Xeon).", "HSE06 single point, 4 runs (167 atoms): 673 to 1,024 s each on 16 vCPUs (AMD EPYC, Intel Xeon)."]}